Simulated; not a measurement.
{"formula": "In3VO6", "space_group": "R-3", "property": "electric field gradients and quadrupole couplings", "method": {"name": "r²SCAN+U (U = 1 eV on V)", "program": "dft", "known_error": "In our tests on 74 crystals, none a known magnet or with a U, 83 quadrupole couplings lay typically 10% from the measured ones, but small ones can be far off, and in four salts with nearly degenerate d orbitals Fe's Mössbauer splittings were mostly 1.6 to 3 times too large."}, "notes": ["The gradients are for atoms at rest. Vzz is the tensor's principal value of largest size. A coupling is the size of eQVzz/h, for the isotope's tabulated quadrupole moment Q (Stone, IAEA, INDC(NDS)-0833, 2021). A site's number counts its element's sites in the structure's order.", "Spin–orbit coupling is left out, which can move the gradients at and beside In. In our tests it moved some heavy elements' by next to nothing, and Bi's in Bi₂Se₃ by over half.", "The gradients are those of the magnetic state, whose order, uneven filling of the orbitals or slight distortion can give a site a gradient or an asymmetry that the structure's symmetry forbids. Where it makes a site's atoms differ, the largest is given. An NQR line leaves out the hyperfine field of that order, which would split it.", "The remaining notes are on the crystal's structure and ground state.", "In our tests on oxides, the gap in r²SCAN with a U missed measured ones by 0.5 eV on average, and was about as often too wide as too narrow.", "r²SCAN+U can choose the wrong magnetic order, or give one to a crystal that really has none."], "caution": "The crystal's structure or ground state is in some doubt; see the notes after the results.", "values": {"sites": {"In": {"Vzz_1e21_V_per_m2": -5.89, "asymmetry": 0.69, "Vzz_axis": "at 87° to its shortest bond (to O)", "isotope": "115In", "quadrupole_coupling_size_MHz": 110, "highest_NQR_line_MHz": 17.6}, "V1": {"Vzz_1e21_V_per_m2": 7.71, "asymmetry": 0.0, "isotope": "51V", "quadrupole_coupling_size_MHz": 9.69, "highest_NQR_line_MHz": 2.08}, "V2": {"Vzz_1e21_V_per_m2": 9.54, "asymmetry": 0.0, "isotope": "51V", "quadrupole_coupling_size_MHz": 12.0, "highest_NQR_line_MHz": 2.57}, "O1": {"Vzz_1e21_V_per_m2": 2.62, "asymmetry": 0.57, "isotope": "17O", "quadrupole_coupling_size_MHz": 1.62, "highest_NQR_line_MHz": 0.462}, "O2": {"Vzz_1e21_V_per_m2": -2.68, "asymmetry": 0.25, "isotope": "17O", "quadrupole_coupling_size_MHz": 1.66, "highest_NQR_line_MHz": 0.491}}}, "structure": {"cell": {"a": 9.014, "c": 10.574}, "sites": [["In", "18f", 0.0422, 0.2676, 0.2061], ["V", "3a", 0, 0, 0], ["V", "3b", 0, 0, 0.5], ["O", "18f", 0.0245, 0.2061, 0.4023], ["O", "18f", 0.0261, 0.1859, 0.8807]], "relaxed_in": "r²SCAN+U (U = 1 eV on V)", "starting_structure": "a calculated one from the Alexandria database"}, "ground_state": {"method": "r²SCAN+U", "program": "dft", "energy_above_hull_meV_per_atom": 31, "magnetic_order": "ferromagnetic", "kind_of_order_is_decided_in_this_method": false}, "notes_on_the_results": {"notes": ["By Löwdin's projections, In's p orbital along the axis of Vzz holds 0.40 electrons, and the two across it 0.38 each on average. These counts move charge from anions to cations, so they compare only between sites with like neighbours, and to about 0.03 electron. In our tests an imbalance of under 0.2 electron followed the gradient poorly.", "The remaining notes are on the crystal's structure and ground state.", "The magnetic order is undecided, since the lowest states are too close to rank with confidence.", "The gap depends on the order: in r²SCAN+U and on the same k-points, another state, with a net moment of 1.0 μB per formula unit, has a gap that is 0.13 eV wider.", "The electrons with a U may settle in several states, and this is the lowest that a search found in this cell."]}, "run_times": {"this_property": ["r²SCAN+U single point with electric field gradients (20 atoms, 160 k-points, spin-polarised): 17 s on 16 vCPUs (AMD EPYC).", "r²SCAN+U single point (20 atoms, 160 k-points, spin-polarised): 18 s on 16 vCPUs (AMD EPYC).", "Together these used 9.3 vCPU-minutes."]}}